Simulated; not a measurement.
{"formula": "CaAg6F12", "space_group": "P1", "property": "a calculation that gave no result", "of": {"calculation": "magnetocrystalline anisotropy", "settings": {"functional": "r2SCAN", "self-consistent": false}}, "method": {"name": "magnetocrystalline anisotropy, for the crystal as relaxed in r²SCAN", "program": "dft"}, "notes": ["The remaining notes are on the crystal's structure and ground state.", "The crystal's structure is within 0.1 Å of space group P-1.", "r²SCAN can choose the wrong magnetic order, or give one to a crystal that really has none."], "caution": "The crystal's structure or ground state is in some doubt; see the notes after the results.", "structure": {"cell": {"a": 6.473, "b": 6.714, "c": 7.047, "alpha": 99.91, "beta": 99.01, "gamma": 103.01}, "sites": [["Ag", "1a", 0, 0, 0], ["Ag", "1a", 0.0827, 0.2409, 0.5606], ["Ag", "1a", 0.304, 0.5754, 0.0847], ["Ag", "1a", 0.5128, 0.1166, 0.2874], ["Ag", "1a", 0.7304, 0.4552, 0.811], ["Ag", "1a", 0.8181, 0.6992, 0.3748], ["Ca", "1a", 0.4081, 0.8475, 0.6866], ["F", "1a", 0.042, 0.7168, 0.0815], ["F", "1a", 0.0814, 0.9017, 0.5936], ["F", "1a", 0.2191, 0.2081, 0.2596], ["F", "1a", 0.299, 0.5397, 0.78], ["F", "1a", 0.4041, 0.6829, 0.3874], ["F", "1a", 0.415, 0.0167, 0.9838], ["F", "1a", 0.52, 0.1529, 0.592], ["F", "1a", 0.6007, 0.4914, 0.1129], ["F", "1a", 0.737, 0.799, 0.7822], ["F", "1a", 0.7868, 0.9888, 0.2921], ["F", "1a", 0.8487, 0.4387, 0.4873], ["F", "1a", 0.9696, 0.2631, 0.8943]], "relaxed_in": "r²SCAN", "starting_structure": "a calculated one from the Alexandria database"}, "ground_state": {"method": "r²SCAN", "program": "dft", "energy_above_hull_meV_per_atom": 44, "magnetic_order": "ferrimagnetic"}, "notes_on_the_results": {"notes": ["The anisotropy is not settled, since the spins' response to spin–orbit coupling comes out unstable. An unstable response may be the method's fault, or the calculated collinear order may be no minimum.", "The remaining notes are on the crystal's structure and ground state.", "The crystal's relaxation moved far from the starting structure.", "The crystal's relaxation began in space group R-3 with 19 atoms in the primitive cell, and didn't keep that symmetry.", "Without a U, the gap in r²SCAN of a compound with moments on an open d shell can be several times too narrow."]}, "run_times": {"this_calculation": ["r²SCAN single point with force-theorem magnetic anisotropy, stopped by an error, 3 runs (19 atoms, 60 k-points, spin-polarised): 87 s to 3.0 min each on 16 vCPUs (AMD EPYC), summing to 6.2 min."]}}